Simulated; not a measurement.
{"property": "migration barrier of a dopant or an impurity", "host": "Co", "host_structure": "hcp", "guest": "O", "defect": "interstitial O", "definition": "The highest point of the lowest path that was found on which the guest can travel without end in at least one direction, counted from the defect's lowest form (a form is a relaxed local minimum). As for diffusion in equilibrium, the path needn't pass through that form, though a guest that starts there has to get out of it first. The guest may take a host atom's site while that atom stays beside it (within 3.3 Å for the lowest form, unless the path has a lower one, and about 4.7 Å on the way). It leaves out the energy to form the defect, and any trapping at others.", "method": "Plane-wave PAW DFT in our DFT code, on the host's r²SCAN lattice, with the supercell fixed and all atoms free. Forms were relaxed from many starts and joined by climbing-image elastic bands, in r²SCAN at 420 eV, in 96 sites with 2×2×2 k-points. In all it took 11 relaxations and 12 bands in r²SCAN. r²SCAN's barrier is from single points on the deciding structures, at 520 eV with 5×5×4 k-points. The moments were free, from one start in which none was reversed. There is no zero-point, thermal, spin–orbit or added dispersion term.", "known_errors": "r²SCAN missed 13 measured barriers of H, C, N and O in elemental metals by 0.18 eV on average (at worst 0.60 too high). No compound was checked. The search can miss a lower form or path. A second one, with other random starts and twice the effort, moved 3 of 97 barriers by over 0.1 eV. VASP, on the same structures, came within 0.02 eV of 18 r²SCAN barriers of closed-shell defects in hosts with a gap, on average, and 0.11 at worst.", "doubts": ["In r²SCAN this host's supercell distorts by itself, as its close-packed layers shift by about 0.02 Å into pairs, which gains about 0.3 eV. That is probably the functional's error. The resting form and the saddle needn't keep the same amount of it, so the barrier and any activation energy may be off by a part of that gain."], "migration_barrier_eV": {"r2SCAN": 0.98}, "r2SCAN_barrier_is_for_travel": "within the (0 0 1) plane", "directions": {"about": "These are r²SCAN's as relaxed, and those by extent count from form A. Directions and planes are in the conventional cell, and stand for their equivalents, which together may span more dimensions than one path does. All but the lowest had a lighter search, and so are upper bounds.", "r2SCAN_barriers_by_extent_of_travel_eV": {"within the (0 0 1) plane": 0.94, "in all three dimensions": 0.98}}, "path": {"about": "Structures and energies here are r²SCAN's as relaxed, before the final single points, and energies count from form A. A letter stands for all of a form's copies by symmetry, and a hop may be taken either way. Up to five of the lowest forms are listed, with those on the path. Other atoms than those named may lie well off their sites.", "forms": {"A": {"r2SCAN_energy_eV": 0.0, "is": "O between the sites. Nearest to the guest are 6 Co at 1.90 Å."}, "B": {"r2SCAN_energy_eV": 0.66, "is": "O between the sites. Nearest to the guest are 5 Co at 1.80 to 1.99 Å."}}, "hops": [{"hop": 1, "between": ["A", "A"], "largest_moves": "O by 2.5 Å", "r2SCAN_energies_along_it_eV": [0.0, 0.33, 0.86, 0.94, 0.89, 0.64, 0.21, 0.0], "is_the_highest": true}], "a_sequence_of_hops_that_repeats": [1], "at_the_highest_saddle": "Nearest to the guest are 2 Co at 1.78 Å and 4 Co at 2.09 Å."}, "r2SCAN_as_relaxed_by_sites_in_the_supercell_eV": {"96": 0.94}, "structures": {"about": "The cells are the host's r²SCAN ones. The atoms are those within 4.5 Å of the guest, in Å from it, as r²SCAN relaxed them. The saddle needn't lie beside the lowest form.", "space_group": "P6_3/mmc (194)", "conventional_cell_ang": [[2.472, 0.0, 0.0], [-1.236, 2.141, 0.0], [0.0, 0.0, 4.018]], "supercell_ang": [[9.887, 0.0, 0.0], [-4.944, 8.563, 0.0], [0.0, 0.0, 12.053]], "lowest_form": ["O 0.00 0.00 0.00", "Co 1.35 -0.78 -1.08", "Co -1.35 0.78 1.08", "Co -0.01 1.57 -1.08", "Co -1.36 -0.78 -1.08", "Co 1.36 0.78 1.08", "Co 0.01 -1.57 1.08", "Co 2.51 1.45 -1.04", "Co 0.00 2.90 1.04", "Co 0.00 -2.90 -1.04", "Co -2.51 -1.45 1.04", "Co -2.52 1.45 -1.04", "Co 2.52 -1.45 1.04", "Co -1.24 0.71 -3.01", "Co 1.24 -0.71 3.01", "Co 0.00 -1.44 -3.01", "Co 1.25 0.72 -3.01", "Co 0.00 1.44 3.01", "Co -1.25 -0.72 3.01", "Co 3.72 -0.71 -1.02", "Co -2.48 2.87 1.02", "Co 2.48 -2.87 -1.02", "Co -3.72 0.71 1.02", "Co 1.24 3.59 -1.02", "Co 2.49 2.87 1.02", "Co -2.49 -2.87 -1.02", "Co -1.24 -3.59 1.02", "Co -1.25 3.59 -1.02", "Co 3.73 0.71 1.02", "Co -3.73 -0.71 -1.02", "Co 1.25 -3.59 1.02", "Co 0.01 2.87 -3.02", "Co -2.49 -1.44 -3.02", "Co 2.49 1.44 3.02", "Co -0.01 -2.87 3.02", "Co 2.50 -1.44 -3.02", "Co -2.50 1.44 3.02"], "highest_saddle": ["O 0.00 0.00 0.00", "Co 0.94 -0.54 1.41", "Co -0.93 0.54 -1.41", "Co -1.78 -0.41 1.01", "Co -0.54 1.75 1.01", "Co 0.54 -1.75 -1.01", "Co 1.79 0.41 -1.01", "Co -0.57 -2.58 1.06", "Co -1.95 -1.78 -1.06", "Co 1.95 1.78 1.06", "Co 0.57 2.58 -1.06", "Co -0.58 0.34 3.07", "Co 0.58 -0.34 -3.07", "Co -3.22 0.38 -1.02", "Co 1.94 -2.60 1.02", "Co -1.93 2.60 -1.02", "Co 3.22 -0.37 1.02", "Co -3.04 1.76 1.00", "Co 3.04 -1.75 -1.00", "Co 0.62 -1.90 3.15", "Co -1.95 -0.41 -3.15", "Co 1.96 0.41 3.15", "Co -0.62 1.90 -3.15", "Co -1.83 -1.81 2.99", "Co -0.65 -2.49 -2.99", "Co 0.65 2.49 2.99", "Co 1.83 1.81 -2.99", "Co -3.04 -2.52 1.01", "Co -0.66 -3.90 -1.01", "Co 0.66 3.90 1.01", "Co 3.05 2.52 -1.01", "Co -3.04 0.33 2.97", "Co -1.81 2.47 2.97", "Co 1.81 -2.47 -2.98", "Co 3.05 -0.33 -2.97", "Co -4.25 -0.38 1.01", "Co 1.79 -3.87 -1.02", "Co -1.79 3.88 1.01", "Co 4.25 0.39 -1.02"]}, "warnings_in_any_run_including_those_set_aside": {"cutoff_below_recommended": "The cutoff of 420 eV is below the recommended 500 eV.", "neb_end_point": "The last end point is roughly 0.023 eV above its minimum, with a residual force of 0.0895 eV/Å, so the barrier from this end point is underestimated.", "neb_electronic_states": "The barrier may be based on energies from two different electronic states."}, "run_times": ["a stretch of the search, which is many r²SCAN relaxations and elastic bands, in our DFT code, 3 runs (97 atoms): 3,721 to 7,239 s each on 32 vCPUs (AMD EPYC).", "r²SCAN single point, at the higher cutoff and on the finer mesh, in our DFT code, 3 runs (97 atoms): 573 to 692 s each on 16 vCPUs (AMD EPYC).", "r²SCAN single point, at the higher cutoff and on the finer mesh, in our DFT code, 3 runs (97 atoms): 534 to 983 s each on 32 vCPUs (AMD EPYC)."]}